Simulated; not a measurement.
{"formula": "FeRuIrGe", "space_group": "F-43m", "property": "magnetic moments under pressure", "method": {"name": "r²SCAN, from cells of slightly less and more volume with the shape and atoms relaxed, at 0 K", "program": "dft", "known_error": "In our tests of r²SCAN on three strongly magnetic metals, the net moment's fall with pressure was within 12% of the measured one in two of them, but three times too small in YFe₂, and in 29 crystals whose d ln m/d ln V was 1 or more, another meta-GGA found no magnetic order in half, and typically differed by a factor of two in the rest."}, "notes": ["The values leave out spin–orbit coupling.", "The remaining notes are on the crystal's structure and ground state.", "r²SCAN puts the magnetic metals Cr, Fe and Co too low in energy beside many of their compounds, so one that has been made can seem unstable, most of all where that element is among its competing phases.", "The magnetic orders were compared without spin–orbit coupling, which is strong on Ru, and can change which is lowest.", "r²SCAN can give a metal moments that are too large, or that the real one lacks, and can choose the wrong order."], "structure": {"cell": {"a": 6.004}, "sites": [["Fe", "4a", 0, 0, 0], ["Ru", "4c", 0.25, 0.25, 0.25], ["Ir", "4d", 0.75, 0.75, 0.75], ["Ge", "4b", 0.5, 0.5, 0.5]], "relaxed_in": "r²SCAN", "starting_structure": "a calculated one from the Alexandria database"}, "values": {"log_moment_slope_with_log_volume": 0.39, "hydrostatic_bulk_modulus_GPa": 244}, "ground_state": {"method": "r²SCAN", "program": "dft", "energy_above_hull_meV_per_atom": 44, "magnetic_order": "ferromagnetic"}, "notes_on_the_results": {"notes": ["With 2% less and more volume (steps of 0.02 in ln V), and the shape and atoms relaxed, in the same magnetic order, the pressure changes by +5.12 and −4.63 GPa, which is a bulk modulus of 244 GPa.", "The integral of the spin density's size, which is 1.20 μB per atom, changes by −0.73% when squeezed and by +0.82% when stretched, so d ln m/d ln V is 0.39. The net moment changes by −0.027 and +0.030 μB per formula unit."]}, "run_times": {"this_property": ["r²SCAN relaxation in a fixed cell, 3 runs (4 atoms, 16×16×16 k-mesh, spin-polarised, 1 step): 9 to 14 s each on 16 vCPUs (Intel Xeon), summing to 36 s."]}}